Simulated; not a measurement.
{"formula": "La3AuGa3", "space_group": "C2/m", "property": "orbital make-up of the electronic states", "method": {"name": "r²SCAN, with Löwdin's projections of the states", "program": "our DFT code", "known_error": "In our tests on 61 crystals, our DFT code and VASP agreed within 0.05 eV on a centre and 1 point on a share nine times in ten, but another choice of orbitals often changes a share by 10 to 60% of itself, and typically moves a centre by 0.1 eV, or by 0.3 for an early metal's d and 0.7 for a metal's p."}, "notes": ["Our DFT code projects the states on free atoms' orbitals, made orthogonal by Löwdin's method, and our own script averages over energy, so counts and shares are approximate.", "A shell's centre is the mean energy of the middle 80% of its filled states, over all its element's atoms, and its marks are the means around their 10% and 90% points. Its count includes its share of the bonds, so a formally empty shell has one too.", "Energies are from the Fermi level, and states are counted down to −12 eV, or −17 for La 5d, Ga 4s and Ga 4p. A shell may have gaps between its marks, so its centre is a mean and needn't be a level. Weight in a distant band can pull a mark far out, and the centre too.", "Densities of states are of both spins, and are converged to about 5%, except beside narrow peaks and in dips. Those at the Fermi level are averaged over about 0.1 eV, so beside a steep edge they take in its tail.", "The rest of the states lies in shells that aren't named, such as most elements' outer s, or in no orbital, as between the atoms. Most metals' empty p shells aren't projected on, so their neighbours' counts and shares take in part of that weight.", "The d shell of La is wide enough to take in part of the neighbours' states, so its weight in the filled states and at the Fermi level can be too high.", "The f shell of La is empty in the free atom, so its count is mixed in from other states, and its weight in the filled states and at the Fermi level depends much on the projection.", "These states are calculated without spin–orbit coupling, which would split Au 5d."], "structure": {"cell": {"a": 11.123, "b": 4.62, "c": 15.253, "beta": 110.81}, "sites": [["La", "4i", 0.0195, 0, 0.2696], ["La", "4i", 0.1799, 0, 0.5754], ["La", "4i", 0.3248, 0, 0.887], ["Au", "4i", 0.3803, 0, 0.1155], ["Ga", "4i", 0.0786, 0, 0.9569], ["Ga", "4i", 0.3144, 0, 0.275], ["Ga", "4i", 0.4719, 0, 0.576]], "relaxed_in": "r²SCAN", "starting_structure": "a calculated one from the Alexandria database"}, "values": {"filled_shells": {"La 5d": {"electrons_per_atom": 2.0, "centre_eV": -1.81, "lower_mark_eV": -5.9, "upper_mark_eV": -0.3}, "La 4f": {"electrons_per_atom": 0.1, "centre_eV": -1.25, "lower_mark_eV": -4.8, "upper_mark_eV": -0.2}, "Au 5d": {"electrons_per_atom": 9.5, "centre_eV": -4.87, "lower_mark_eV": -5.6, "upper_mark_eV": -4.1}, "Ga 4s": {"electrons_per_atom": 1.2, "centre_eV": -6.02, "lower_mark_eV": -7.8, "upper_mark_eV": -2.8}, "Ga 4p": {"electrons_per_atom": 2.2, "centre_eV": -1.69, "lower_mark_eV": -5.4, "upper_mark_eV": -0.3}}, "states_at_the_fermi_level_per_eV_per_atom": 0.56, "mean_states_per_eV_per_atom_in_ranges_from_the_fermi_level": {"−1.5 to 0 eV": 0.82, "−0.3 to 0 eV": 0.75, "0 to 0.3 eV": 0.58, "0 to 1.5 eV": 0.7}, "shares_at_the_fermi_level_percent": {"La 5d": 48, "Ga 4p": 36, "La 4f": 6, "Au 5d": 2, "Ga 4s": 1, "the rest": 8}, "states_at_the_fermi_level_per_eV_per_atom_of_its_element": {"La 5d": 0.62, "La 4f": 0.078, "Au 5d": 0.076, "Ga 4s": 0.014, "Ga 4p": 0.47}}, "ground_state": {"method": "r²SCAN", "program": "our DFT code", "energy_above_hull_meV_per_atom": 47, "magnetic_order": "none"}, "notes_on_the_results": {"notes": ["Within 1.5 eV of the Fermi level the density of states, per eV and atom and averaged over about 0.1 eV, is highest (1.09) at +0.35 eV. It stays above half of that from +0.18 to +0.53 eV. Within 1.5 eV of the Fermi level it is lowest (0.52) at +0.10 eV."]}, "run_times": {"this_property": ["Our DFT code, r²SCAN single point with density of states (14 atoms, 9×9×9 k-mesh, 16×16×16 k-mesh for the density of states): 4.7 min on 16 vCPUs (AMD EPYC)."]}}